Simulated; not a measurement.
{"formula": "TeSeO4", "space_group": "Cc", "property": "a calculation that gave no result", "of": {"calculation": "a search for hops in a learned potential", "settings": {"ion": "O", "by": "interstitial"}}, "method": {"name": "a search for hops in a learned potential, for the crystal as relaxed in r²SCAN", "program": "UPET 0.3.1, and the DFT code"}, "notes": ["The remaining notes are on the crystal's structure and ground state.", "The gap in r²SCAN is typically 20 to 30% too narrow, by our tests.", "With spin–orbit coupling a gap in r²SCAN is usually too narrow, so it needn't be nearer the real one than the gap without."], "structure": {"cell": {"a": 8.078, "b": 12.558, "c": 4.462, "beta": 123.4}, "sites": [["Te", "4a", 0, 0.1107, 0], ["Se", "4a", 0.0014, 0.3777, 0.2583], ["O", "4a", 0.1881, 0.3902, 0.1809], ["O", "4a", 0.3146, 0.1068, 0.3123], ["O", "4a", 0.498, 0.4528, 0.885], ["O", "4a", 0.4988, 0.2544, 0.8238]], "relaxed_in": "r²SCAN", "starting_structure": "a measured one from the Crystallography Open Database"}, "ground_state": {"method": "r²SCAN", "program": "dft", "energy_above_hull_meV_per_atom": 0, "magnetic_order": "none"}, "notes_on_the_results": {"notes": ["No barrier is given for interstitial O, since the search in the learned potential failed to reach the saddle of a hop that may decide the barrier, and a second search, in PET-OMat, gave no sound path either. So DFT had no sound path to calculate. The search ran in the learned potential PET-MAD, in a supercell of 48 atoms that repeats every 8.1 Å, with the crystal's lattice held. The interstitial and its saddles were then relaxed again in a cell of 288 atoms (16.2 Å), whose energies are given. The potential has no notion of charge. The interstitial can rest in several forms. Form A is at (0.97, 0.44, 0.46), with 1 Se at 1.59 Å. Form B, which is 0.65 eV higher, is spread out, with 3 O atoms off their sites in place of 2, whose sites span 4.23 Å. Form C, which is 0.61 eV higher, is spread out, with 3 O atoms off their sites in place of 2, whose sites span 2.67 Å. Form D, which is 0.61 eV higher, is spread out, with 3 O atoms off their sites in place of 2, whose sites span 2.67 Å. Form E, which is 0.61 eV higher, is a pair of O atoms 4.50 Å apart that share one O1 site. Energies are counted from the interstitial's lowest form. The interstitial's lowest hops are one from form A to form E, in which 3 atoms move together, by 3.70, 2.56 and 0.75 Å, with its saddle at 1.17 eV (2.08 in the smaller cell); one from form E to form B, in which 5 atoms move together, by 3.33, 2.62, 1.14, 0.79 and 0.75 Å, at 2.15 eV in the smaller cell; one from form A to form A, of 4.46 Å along c, at 2.25 eV in the smaller cell. A saddle that is given only for the smaller cell couldn't be followed into the larger. Of 80 candidate hops, 3 were followed to a saddle. As the potential relaxes them, without DFT, the hops that it followed to a saddle cross the crystal along c at 2.25 eV, which is at best an upper limit. That figure doesn't count as a value. Halfway along, and roughly relaxed by the potential in the smaller cell, one hop whose saddle wasn't reached lies at 0.54 eV. The search broke down there, so that is no result. Its band had its highest image at 1.41 eV when given up, which is no result either. The search was then repeated with PET-OMat as the potential. As the potential relaxes them, without DFT, the hops that it followed to a saddle cross the crystal along c at 0.93 eV, which fails a check and may be far off. That figure doesn't count as a value. Halfway along, and roughly relaxed by the potential in the smaller cell, one hop whose saddle wasn't reached lies at 0.55 eV. The search broke down there, so that is no result. Its band had its highest image at 12.32 eV when given up, which is no result either. Every barrier, place, length and energy here, but the perfect crystal's, comes from structures that the learned potential relaxed and DFT didn't. Fixed settings of the search for hops, unless a run says otherwise: BFGS relaxes the defect's forms to 0.015 eV/Å or for 150 steps, whichever comes first. A band starts with 5 to 9 images between its ends, and has springs of 1 eV/Å² and the improved tangent. FIRE moves it to 0.3 eV/Å or for 25 steps, and then, with its top image climbing and looser limits for the others, to 0.04 eV/Å or for 80 steps. A band that passes a resting place is split there. A top image that hasn't settled is then moved on its own, by BFGS. A hop is given up if its ends relax to other places, if over 0.12 eV/Å is left on its top image, or if an atom jumps over 2.2 Å between images. In a larger cell BFGS relaxes each form and saddle to 0.01 eV/Å or for 110 steps, with a saddle kept from moving along its band. Any band still running 120 minutes into the search is stopped, and so is any relaxation at 180 minutes. Within one search, any second potential only recalculates the energies, with no atom moved, and its figures aren't given here.", "In hindsight, the atoms don't move in step in the hop whose moves are 3.33, 2.62, 1.14, 0.79 and 0.75 Å, though they're said to move together. At the top of its path, at least one of them has under a third of the fastest one's pace, for the length of its move.", "The remaining notes are on the crystal's structure and ground state.", "The crystal's structure is within 0.1 Å of space group Ima2.", "The crystal's relaxation began in space group P1 with 12 atoms in the primitive cell, and ended within 0.03 Å of the higher symmetry of space group Cc."]}, "run_times": {"this_calculation": ["The learned potential PET-MAD, relaxations and nudged elastic bands for an interstitial's hops (49 atoms, at least 3 paths, minima and saddles relaxed again with 289 atoms): 2.1 h on 16 vCPUs (AMD EPYC).", "The learned potential PET-OMat, relaxations and nudged elastic bands for an interstitial's hops (49 atoms, at least 7 paths, minima and saddles relaxed again with 289 atoms): 87 min on 16 vCPUs (Intel Xeon).", "Together these used 56 vCPU-hours."]}}